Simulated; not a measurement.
{"formula": "Ti2.5Sc2.5Si3", "space_group": "P6_3/mcm", "property": "random alloy", "of": {"alloy": "(Ti1-xScx)5Si3", "x": 0.5}, "method": {"name": "r²SCAN on a special quasirandom cell of 64 atoms, at 0 K and without the entropy of mixing", "program": "The DFT code, and icet 4.0 for the arrangement", "known_error": "We have no test on such alloys, and in our tests on eight alloys of two metals, the mixing energy missed the measured or fitted one by 17 meV per atom on average, and by 48 in Cu–Au."}, "notes": ["Neither end member was found to have moments, and the cell was calculated without spin.", "Ti is spread evenly over 2 kinds of site, though real atoms may prefer one.", "The formation energy is relative to hcp Sc (ferromagnetic in r²SCAN, unlike the real metal; the moments lower that metal by about 40 meV per Sc atom), ω-Ti (lower in r²SCAN than its usual form) and diamond Si."], "values": {"mixing_energy_meV_per_atom": 70.4, "interaction_parameter_eV_per_shared_site": 0.451, "formation_energy_eV_per_atom": -0.736, "density_g_per_cm3": 3.78, "volume_Å3_per_atom": 17.35, "volume_above_vegards_law_percent": -0.3}, "structure": {"cell": {"a": 7.664, "c": 5.459}, "sites": [[{"Ti": 0.5, "Sc": 0.5}, "4d", "1/3", "2/3", 0], [{"Ti": 0.5, "Sc": 0.5}, "6g", 0.2469, 0, 0.25], ["Si", "6g", 0.6084, 0, 0.25]], "relaxed_in": "r²SCAN", "starting_structure": "one between the relaxed Ti5Si3 and Sc5Si3, both begun in the structure of Ti5Si3, which is a measured one from the Crystallography Open Database"}, "ground_state": {"method": "r²SCAN", "program": "dft", "energy_above_hull_meV_per_atom": 70}, "notes_on_the_results": {"notes": ["The mixing energy takes the end members on the cell's own k-points, and would be 70.4 meV per atom with them on their usual meshes. In our tests on small cells of metals, the k-points left errors of up to 4 meV per atom in the mixing energy.", "The structure is the supercell's average, in Ti5Si3's symmetry, and the atoms lie up to 0.21 Å from its sites. A learned potential took the relaxation's first steps, and DFT finished it."]}, "run_times": {"this_property": ["r²SCAN single point, 10 runs (16 atoms): from 6 s (175 k-points, light settings) to 49 s (175 k-points, spin-polarised, light settings) on 4 vCPUs, summing to 2.9 min.", "r²SCAN single point, 3 runs (spin-polarised, light settings): from 6 s (16 atoms, 175 k-points) to 2.1 min (32 atoms, 126 k-points) on 16 vCPUs, summing to 3.1 min.", "r²SCAN relaxation, 2 runs (16 atoms): 7 s (200 k-points, 6 steps) and 13 s (490 k-points, 4 steps) on 16 vCPUs (AMD EPYC).", "r²SCAN single point with band energies (16 atoms, 216 k-points, bands at 104 k-points): 27 s on 16 vCPUs (AMD EPYC 7R43).", "The learned potential PET-MAD, first guess at the structure, which DFT may not use (16 atoms): 18 s on 4 vCPUs (AMD EPYC).", "r²SCAN single point, 9 runs (16 atoms): from 15 s (150 k-points, light settings) to 97 s (400 k-points) on 4 vCPUs (Intel Xeon), summing to 6.0 min.", "r²SCAN single point, 7 runs: from 11 s (16 atoms, 441 k-points) to 4.8 min (64 atoms, 100 k-points) on 16 vCPUs (Intel Xeon), summing to 7.8 min.", "r²SCAN relaxation, 2 runs: 10 s (16 atoms, 175 k-points, 3 steps) and 4.7 min (64 atoms, 48 k-points, 4 steps) on 16 vCPUs (Intel Xeon).", "r²SCAN single point with band energies (16 atoms, 175 k-points, bands at 92 k-points): 14 s on 16 vCPUs (Intel Xeon).", "The learned potential PET-MAD, relaxations of the shaken end members, with the choice of their supercell (64 atoms): 44 s on 4 vCPUs (AMD EPYC).", "icet and the learned potential PET-MAD, search for a special quasirandom structure, and its relaxation to start DFT from (64 atoms): 56 s on 4 vCPUs (AMD EPYC).", "Together these used 5.2 vCPU-hours.", "Its runs, timed or not, include those on its pure end members."]}}